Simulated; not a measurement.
{"formula": "Rb3ScTa2O8", "space_group": "P-3m1", "property": "Bader charges", "method": {"name": "r²SCAN, with Bader's analysis of the density", "program": "our DFT code", "known_error": "In our tests on over 100 crystals, our DFT code's and VASP's mean charges of an element differed by 0.01 e in the median, and by about 0.3 e at most, in perchlorates, where our DFT code's match a calculation with all the electrons."}, "notes": ["Sites are numbered by element in the order of the structure's list, and are given only where an element's atoms differ by 0.05 e or more.", "A Bader charge is not an oxidation state: in a salt it's usually smaller, and in an alloy it also counts how the atoms share the space.", "Our own script averages the atoms' charges, and gives any maximum of the density on a bond between two like atoms of a non-metal or metalloid to those atoms.", "The values leave out spin–orbit coupling.", "The remaining notes are on the crystal's structure and ground state.", "In a wide-gap oxide of Ti, V, Nb, Ta, Mo or W, the gap in r²SCAN is typically 0 to 15% below the measured edge of absorption, by our tests."], "values": {"mean_charges_e": {"Rb": 0.86, "Sc": 2.18, "Ta": 2.75, "O": -1.28}, "charges_of_unlike_sites_e": {"O1": -1.22, "O2": -1.3}, "mean_basin_volumes_Å3": {"Rb": 24.9, "Sc": 8.6, "Ta": 11.7, "O": 17.7}}, "structure": {"cell": {"a": 6.037, "c": 7.853}, "sites": [["Rb", "1a", 0, 0, 0], ["Rb", "2d", "1/3", "2/3", 0.3071], ["Sc", "1b", 0, 0, 0.5], ["Ta", "2d", "1/3", "2/3", 0.74], ["O", "2d", "1/3", "2/3", 0.969], ["O", "6i", 0.1653, 0.8347, 0.6582]], "relaxed_in": "r²SCAN", "starting_structure": "a calculated one from the Alexandria database"}, "ground_state": {"method": "r²SCAN", "program": "our DFT code", "energy_above_hull_meV_per_atom": 48, "magnetic_order": "none"}, "run_times": {"this_property": ["Our DFT code, r²SCAN single point with Bader charges (14 atoms, 144 k-points): 22 s on 4 vCPUs (Intel Xeon)."]}}